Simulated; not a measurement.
{"series": "desorption of a radical, as the face changes (reaction: Cl* → Cl(g); crystal: diamond; cover of the other sites: H; other atom's group: H; at a surface C atom)", "what_changes": "the face", "about": "These values are gathered from the members' own records, and the series may have further members that aren't given here. A pair of members is compared in the methods that have both. The methods disagree on it if two put it in opposite orders, each by more than any stated margin, and it's otherwise too close to tell if one is within that margin. Signs are counted likewise. A percentage is null where the mean size is within the margin. Agreement between methods doesn't show that they're right.", "quantities": [{"quantity": "the desorption energy, in eV", "methods_and_checks": ["Plane-wave PAW DFT on slabs in the DFT code, with no zero-point terms. A learned potential proposed the structures, r²SCAN+rVV10 converged them, and any other method is a single point on those. Too few measurements were found to check this sort of step. Against the measured barrier to methyl's desorption from GaAs(001), whose face and coverage needn't be ours, r²SCAN+rVV10 was 0.37 eV too low (19% of its size). On the same structures the error was 0.26 eV (13%) in HSE06-D3(BJ), 0.36 eV (18%) in rev-vdW-DF2, 0.74 eV (38%) in RPBE. RPBE has no dispersion term, so can put a state that dispersion binds, as it does a large adsorbed molecule, far too high. The methods' agreement is therefore also counted without it."], "members": [{"member": "(001)-2×1", "r²SCAN+rVV10": 3.92, "HSE06-D3(BJ)": 4.01, "rev-vdW-DF2": 4.05, "RPBE": 3.4, "ωB97M-V": 4.17}, {"member": "(110)", "r²SCAN+rVV10": 3.12, "HSE06-D3(BJ)": 3.2, "rev-vdW-DF2": 3.27, "RPBE": 2.57, "ωB97M-V": 3.34}, {"member": "(111)", "r²SCAN+rVV10": 3.74, "HSE06-D3(BJ)": 3.81, "rev-vdW-DF2": 3.85, "RPBE": 3.15, "ωB97M-V": 3.99}], "agreement": {"margin": 0.03, "all methods but RPBE": {"on_each_member's_sign": {"agree": 3, "disagree": 0}, "on_each_pair's_order": {"agree": 3, "disagree": 0}}, "all methods": {"on_each_member's_sign": {"agree": 3, "disagree": 0}, "on_each_pair's_order": {"agree": 3, "disagree": 0}}, "HSE06-D3(BJ) against r²SCAN+rVV10": {"on_each_member's_sign": {"agree": 3, "disagree": 0}, "on_each_pair's_order": {"agree": 3, "disagree": 0}, "mean_difference": 0.08, "mean_absolute_difference_as_percent_of_the_mean_size": 2.2, "mean_absolute_difference_in_changes_between_members_as_percent_of_their_mean_size": 2.5}, "rev-vdW-DF2 against r²SCAN+rVV10": {"on_each_member's_sign": {"agree": 3, "disagree": 0}, "on_each_pair's_order": {"agree": 3, "disagree": 0}, "mean_difference": 0.13, "mean_absolute_difference_as_percent_of_the_mean_size": 3.6, "mean_absolute_difference_in_changes_between_members_as_percent_of_their_mean_size": 5.0}, "ωB97M-V against r²SCAN+rVV10": {"on_each_member's_sign": {"agree": 3, "disagree": 0}, "on_each_pair's_order": {"agree": 3, "disagree": 0}, "mean_difference": 0.24, "mean_absolute_difference_as_percent_of_the_mean_size": 6.7, "mean_absolute_difference_in_changes_between_members_as_percent_of_their_mean_size": 3.8}, "RPBE against r²SCAN+rVV10": {"on_each_member's_sign": {"agree": 3, "disagree": 0}, "on_each_pair's_order": {"agree": 3, "disagree": 0}, "mean_difference": -0.553, "mean_absolute_difference_as_percent_of_the_mean_size": 15.4, "mean_absolute_difference_in_changes_between_members_as_percent_of_their_mean_size": 8.8}}}]}